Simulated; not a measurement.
{"series": "Al0.75Sc0.25N with 2 X on cation sites, in a cell of 48 formula units, stress-free", "what_changes": "the element X", "about": "These values are gathered from the members' own records, and the series may have further members that aren't given here. A pair of members is compared in the methods that have both. The methods disagree on it if two put it in opposite orders, each by more than any stated margin, and it's otherwise too close to tell if one is within that margin. Signs are counted likewise. A percentage is null where the mean size is within the margin. Agreement between methods doesn't show that they're right.", "quantities": [{"quantity": "the rock salt phase's energy over the wurtzite phase's, in meV per formula unit", "methods_and_checks": ["DFT, from structures that the learned potential PET-MAD proposed. Each semilocal functional has its own relaxations, and any other method is a single point on those of r²SCAN+rVV10. Rock salt's cations are always quasi-random. The nearest checks against measurements follow, for r²SCAN+rVV10. The dopant's share past which rock salt is lower than wurtzite, against where it first appears in films: 33% off on 4 values (mark 25%). This missed our marks. It's 49% against 35 to 40% in AlScN, 37% against 58% in ZnMgO, and 19% against 30% in AlCrN."], "members": [{"member": "B", "r²SCAN+rVV10": 165.1, "r²SCAN": 204.6, "PBEsol": 93.2, "LDA": 75.7, "HSE06": 169.0}, {"member": "Y", "r²SCAN+rVV10": 192.4, "r²SCAN": 237.0, "PBEsol": 106.7, "LDA": 88.7, "HSE06": 195.8}, {"member": "La", "r²SCAN+rVV10": 281.4, "r²SCAN": 324.0, "PBEsol": 188.8, "LDA": 175.4, "HSE06": 286.0}, {"member": "Lu", "r²SCAN+rVV10": 171.3, "r²SCAN": 216.8, "PBEsol": 88.5, "LDA": 68.3, "HSE06": 179.3}, {"member": "Gd", "r²SCAN+rVV10": 217.8, "r²SCAN": 262.6, "PBEsol": 129.8, "LDA": 112.6, "HSE06": 223.0}, {"member": "In", "r²SCAN+rVV10": 199.2, "r²SCAN": 244.6, "PBEsol": 119.1, "LDA": 100.1, "HSE06": 206.6}], "agreement": {"margin": 2.0, "all methods": {"on_each_member's_sign": {"agree": 6, "disagree": 0}, "on_each_pair's_order": {"agree": 14, "disagree": 1}}, "r²SCAN against r²SCAN+rVV10": {"on_each_member's_sign": {"agree": 6, "disagree": 0}, "on_each_pair's_order": {"agree": 15, "disagree": 0}, "mean_difference": 43.7, "mean_absolute_difference_as_percent_of_the_mean_size": 21.4, "mean_absolute_difference_in_changes_between_members_as_percent_of_their_mean_size": 5.3}, "PBEsol against r²SCAN+rVV10": {"on_each_member's_sign": {"agree": 6, "disagree": 0}, "on_each_pair's_order": {"agree": 14, "disagree": 1}, "mean_difference": -83.5, "mean_absolute_difference_as_percent_of_the_mean_size": 40.8, "mean_absolute_difference_in_changes_between_members_as_percent_of_their_mean_size": 17.9}, "LDA against r²SCAN+rVV10": {"on_each_member's_sign": {"agree": 6, "disagree": 0}, "on_each_pair's_order": {"agree": 14, "disagree": 1}, "mean_difference": -101.0, "mean_absolute_difference_as_percent_of_the_mean_size": 49.4, "mean_absolute_difference_in_changes_between_members_as_percent_of_their_mean_size": 14.0}, "HSE06 against r²SCAN+rVV10": {"on_each_member's_sign": {"agree": 6, "disagree": 0}, "on_each_pair's_order": {"agree": 15, "disagree": 0}, "mean_difference": 5.42, "mean_absolute_difference_as_percent_of_the_mean_size": 2.6, "mean_absolute_difference_in_changes_between_members_as_percent_of_their_mean_size": 4.7}}}, {"quantity": "the wurtzite phase's gap, in eV", "methods_and_checks": ["DFT, from structures that the learned potential PET-MAD proposed. Each semilocal functional has its own relaxations, and any other method is a single point on those of r²SCAN+rVV10. The gap counts a defect's level. The nearest checks against measurements follow. The HSE06 gap, against AlScN, AlBN, AlYN and ZnMgO films: 12% off on 13 values (mark 10%); the changes are 39% off; 7 of 8 go the right way. This missed our marks."], "members": [{"member": "B", "r²SCAN+rVV10": 3.75, "r²SCAN": 3.78, "PBEsol": 3.25, "LDA": 3.22, "HSE06": 4.62}, {"member": "Y", "r²SCAN+rVV10": 3.78, "r²SCAN": 3.81, "PBEsol": 3.32, "LDA": 3.29, "HSE06": 4.69}, {"member": "La", "r²SCAN+rVV10": 3.37, "r²SCAN": 3.4, "PBEsol": 2.92, "LDA": 2.9, "HSE06": 4.25}, {"member": "Lu", "r²SCAN+rVV10": 3.86, "r²SCAN": 3.89, "PBEsol": 3.38, "LDA": 3.35, "HSE06": 4.76}, {"member": "Gd", "r²SCAN+rVV10": 3.73, "r²SCAN": 3.76, "PBEsol": 3.27, "LDA": 3.24, "HSE06": 4.61}, {"member": "In", "r²SCAN+rVV10": 3.92, "r²SCAN": 3.95, "PBEsol": 3.42, "LDA": 3.43, "HSE06": 4.75}], "agreement": {"margin": 0.03, "all methods": {"on_each_member's_sign": {"agree": 6, "disagree": 0}, "on_each_pair's_order": {"agree": 12, "disagree": 0, "too_close_to_tell": 3}}, "r²SCAN against r²SCAN+rVV10": {"on_each_member's_sign": {"agree": 6, "disagree": 0}, "on_each_pair's_order": {"agree": 13, "disagree": 0, "too_close_to_tell": 2}, "mean_difference": 0.03, "mean_absolute_difference_as_percent_of_the_mean_size": 0.8, "mean_absolute_difference_in_changes_between_members_as_percent_of_their_mean_size": 0.0}, "PBEsol against r²SCAN+rVV10": {"on_each_member's_sign": {"agree": 6, "disagree": 0}, "on_each_pair's_order": {"agree": 13, "disagree": 0, "too_close_to_tell": 2}, "mean_difference": -0.475, "mean_absolute_difference_as_percent_of_the_mean_size": 12.7, "mean_absolute_difference_in_changes_between_members_as_percent_of_their_mean_size": 12.3}, "LDA against r²SCAN+rVV10": {"on_each_member's_sign": {"agree": 6, "disagree": 0}, "on_each_pair's_order": {"agree": 13, "disagree": 0, "too_close_to_tell": 2}, "mean_difference": -0.497, "mean_absolute_difference_as_percent_of_the_mean_size": 13.3, "mean_absolute_difference_in_changes_between_members_as_percent_of_their_mean_size": 11.4}, "HSE06 against r²SCAN+rVV10": {"on_each_member's_sign": {"agree": 6, "disagree": 0}, "on_each_pair's_order": {"agree": 12, "disagree": 0, "too_close_to_tell": 3}, "mean_difference": 0.878, "mean_absolute_difference_as_percent_of_the_mean_size": 23.5, "mean_absolute_difference_in_changes_between_members_as_percent_of_their_mean_size": 15.5}}}, {"quantity": "the barrier to uniform reversal by the layered hexagonal structure, in meV per formula unit", "methods_and_checks": ["DFT, from structures that the learned potential PET-MAD proposed. Each semilocal functional has its own relaxations, and any other method is a single point on those of r²SCAN+rVV10. A barrier is its top over the starting state, so it leaves out the larger climb from any lower structure on the way. Barriers have no measured values. The nearest checks against measurements follow, for r²SCAN+rVV10. The steepest slope of a uniform reversal's energy against its polarisation, in stress-free cells, against alloy films' coercive fields: 4.0 times as large on 9 values (mark 50%). This missed our marks. In clamped AlScN it's 6 times. Films switch by nuclei and moving walls. That slope's relative changes, against those of coercive fields: the changes are 39% off; 12 of 14 go the right way. This met our marks."], "members": [{"member": "B", "r²SCAN+rVV10": 127.7, "r²SCAN": 136.7, "PBEsol": 96.3, "LDA": 90.6, "HSE06": 126.6}, {"member": "Y", "r²SCAN+rVV10": 130.9, "r²SCAN": 140.7, "PBEsol": 93.6, "LDA": 88.7, "HSE06": 126.9}, {"member": "La", "r²SCAN+rVV10": 176.4, "r²SCAN": 185.6, "PBEsol": 131.6, "LDA": 128.5, "HSE06": 170.6}, {"member": "Lu", "r²SCAN+rVV10": 120.9, "r²SCAN": 130.7, "PBEsol": 86.3, "LDA": 80.6, "HSE06": 119.5}, {"member": "Gd", "r²SCAN+rVV10": 142.6, "r²SCAN": 152.5, "PBEsol": 103.2, "LDA": 98.4, "HSE06": 139.1}, {"member": "In", "r²SCAN+rVV10": 143.1, "r²SCAN": 153.0, "PBEsol": 108.9, "LDA": 103.9, "HSE06": 141.6}], "agreement": {"margin": 2.0, "all methods": {"on_each_member's_sign": {"agree": 6, "disagree": 0}, "on_each_pair's_order": {"agree": 13, "disagree": 1, "too_close_to_tell": 1}}, "r²SCAN against r²SCAN+rVV10": {"on_each_member's_sign": {"agree": 6, "disagree": 0}, "on_each_pair's_order": {"agree": 14, "disagree": 0, "too_close_to_tell": 1}, "mean_difference": 9.6, "mean_absolute_difference_as_percent_of_the_mean_size": 6.8, "mean_absolute_difference_in_changes_between_members_as_percent_of_their_mean_size": 2.0}, "PBEsol against r²SCAN+rVV10": {"on_each_member's_sign": {"agree": 6, "disagree": 0}, "on_each_pair's_order": {"agree": 13, "disagree": 1, "too_close_to_tell": 1}, "mean_difference": -37.0, "mean_absolute_difference_as_percent_of_the_mean_size": 26.3, "mean_absolute_difference_in_changes_between_members_as_percent_of_their_mean_size": 25.4}, "LDA against r²SCAN+rVV10": {"on_each_member's_sign": {"agree": 6, "disagree": 0}, "on_each_pair's_order": {"agree": 13, "disagree": 0, "too_close_to_tell": 2}, "mean_difference": -41.8, "mean_absolute_difference_as_percent_of_the_mean_size": 29.8, "mean_absolute_difference_in_changes_between_members_as_percent_of_their_mean_size": 21.1}, "HSE06 against r²SCAN+rVV10": {"on_each_member's_sign": {"agree": 6, "disagree": 0}, "on_each_pair's_order": {"agree": 13, "disagree": 0, "too_close_to_tell": 2}, "mean_difference": -2.88, "mean_absolute_difference_as_percent_of_the_mean_size": 2.1, "mean_absolute_difference_in_changes_between_members_as_percent_of_their_mean_size": 9.9}}}, {"quantity": "the barrier on the lowest free path found, in meV per formula unit", "methods_and_checks": ["DFT, from structures that the learned potential PET-MAD proposed. Each semilocal functional has its own relaxations, and any other method is a single point on those of r²SCAN+rVV10. A barrier is its top over the starting state, so it leaves out the larger climb from any lower structure on the way. On a free path the rows of atoms needn't reverse in step, so its barrier depends on the cell's size. The main method is r²SCAN+rVV10. The other methods have only the saddle that is highest in the main one. Barriers have no measured values. The nearest checks against measurements follow, for r²SCAN+rVV10. The steepest slope of a uniform reversal's energy against its polarisation, in stress-free cells, against alloy films' coercive fields: 4.0 times as large on 9 values (mark 50%). This missed our marks. In clamped AlScN it's 6 times. Films switch by nuclei and moving walls. That slope's relative changes, against those of coercive fields: the changes are 39% off; 12 of 14 go the right way. This met our marks."], "members": [{"member": "B", "r²SCAN+rVV10": 63.1, "r²SCAN": 59.7, "PBEsol": 62.5, "LDA": 65.0, "HSE06": 59.1}, {"member": "Y", "r²SCAN+rVV10": 71.1, "r²SCAN": 68.4, "PBEsol": 67.1, "LDA": 69.7, "HSE06": 67.2}, {"member": "La", "r²SCAN+rVV10": 70.0, "r²SCAN": 66.2, "PBEsol": 68.2, "LDA": 71.2, "HSE06": 65.3}, {"member": "Lu", "r²SCAN+rVV10": 71.6, "r²SCAN": 69.0, "PBEsol": 67.6, "LDA": 70.0, "HSE06": 67.7}, {"member": "Gd", "r²SCAN+rVV10": 72.1, "r²SCAN": 69.3, "PBEsol": 68.1, "LDA": 71.0, "HSE06": 68.1}, {"member": "In", "r²SCAN+rVV10": 76.2, "r²SCAN": 73.5, "PBEsol": 72.4, "LDA": 75.1, "HSE06": 72.4}], "agreement": {"margin": 2.0, "all methods": {"on_each_member's_sign": {"agree": 6, "disagree": 0}, "on_each_pair's_order": {"agree": 9, "disagree": 0, "too_close_to_tell": 6}}, "r²SCAN against r²SCAN+rVV10": {"on_each_member's_sign": {"agree": 6, "disagree": 0}, "on_each_pair's_order": {"agree": 10, "disagree": 0, "too_close_to_tell": 5}, "mean_difference": -3.0, "mean_absolute_difference_as_percent_of_the_mean_size": 4.2, "mean_absolute_difference_in_changes_between_members_as_percent_of_their_mean_size": 11.3}, "PBEsol against r²SCAN+rVV10": {"on_each_member's_sign": {"agree": 6, "disagree": 0}, "on_each_pair's_order": {"agree": 9, "disagree": 0, "too_close_to_tell": 6}, "mean_difference": -3.03, "mean_absolute_difference_as_percent_of_the_mean_size": 4.3, "mean_absolute_difference_in_changes_between_members_as_percent_of_their_mean_size": 32.9}, "LDA against r²SCAN+rVV10": {"on_each_member's_sign": {"agree": 6, "disagree": 0}, "on_each_pair's_order": {"agree": 9, "disagree": 0, "too_close_to_tell": 6}, "mean_difference": -0.35, "mean_absolute_difference_as_percent_of_the_mean_size": 2.0, "mean_absolute_difference_in_changes_between_members_as_percent_of_their_mean_size": 35.0}, "HSE06 against r²SCAN+rVV10": {"on_each_member's_sign": {"agree": 6, "disagree": 0}, "on_each_pair's_order": {"agree": 10, "disagree": 0, "too_close_to_tell": 5}, "mean_difference": -4.05, "mean_absolute_difference_as_percent_of_the_mean_size": 5.7, "mean_absolute_difference_in_changes_between_members_as_percent_of_their_mean_size": 6.8}}}, {"quantity": "the polarisation that reverses by the layered hexagonal structure, in μC/cm²", "methods_and_checks": ["DFT, from structures that the learned potential PET-MAD proposed. Each semilocal functional has its own relaxations, and any other method is a single point on those of r²SCAN+rVV10. The nearest checks against measurements follow, for r²SCAN+rVV10. The polarisation, against the remanent one of AlScN, AlBN, AlYN, AlGdN, GaScN and ZnMgO films: 7% off on 15 values (mark 10%); the changes are 37% off; 6 of 6 go the right way. This met our marks."], "members": [{"member": "B", "r²SCAN+rVV10": 117.2, "r²SCAN": 117.5, "PBEsol": 115.8, "LDA": 116.8}, {"member": "Y", "r²SCAN+rVV10": 113.7, "r²SCAN": 114.1, "PBEsol": 112.2, "LDA": 113.1}, {"member": "La", "r²SCAN+rVV10": 115.0, "r²SCAN": 115.1, "PBEsol": 113.6, "LDA": 114.8}, {"member": "Lu", "r²SCAN+rVV10": 114.1, "r²SCAN": 114.4, "PBEsol": 112.6, "LDA": 113.5}, {"member": "Gd", "r²SCAN+rVV10": 114.2, "r²SCAN": 114.5, "PBEsol": 112.8, "LDA": 113.7}, {"member": "In", "r²SCAN+rVV10": 117.4, "r²SCAN": 117.6, "PBEsol": 116.4, "LDA": 117.7}], "agreement": {"margin": 0.3, "all methods": {"on_each_member's_sign": {"agree": 6, "disagree": 0}, "on_each_pair's_order": {"agree": 12, "disagree": 0, "too_close_to_tell": 3}}, "r²SCAN against r²SCAN+rVV10": {"on_each_member's_sign": {"agree": 6, "disagree": 0}, "on_each_pair's_order": {"agree": 12, "disagree": 0, "too_close_to_tell": 3}, "mean_difference": 0.267, "mean_absolute_difference_as_percent_of_the_mean_size": 0.2, "mean_absolute_difference_in_changes_between_members_as_percent_of_their_mean_size": 6.3}, "PBEsol against r²SCAN+rVV10": {"on_each_member's_sign": {"agree": 6, "disagree": 0}, "on_each_pair's_order": {"agree": 13, "disagree": 0, "too_close_to_tell": 2}, "mean_difference": -1.37, "mean_absolute_difference_as_percent_of_the_mean_size": 1.2, "mean_absolute_difference_in_changes_between_members_as_percent_of_their_mean_size": 9.8}, "LDA against r²SCAN+rVV10": {"on_each_member's_sign": {"agree": 6, "disagree": 0}, "on_each_pair's_order": {"agree": 13, "disagree": 0, "too_close_to_tell": 2}, "mean_difference": -0.333, "mean_absolute_difference_as_percent_of_the_mean_size": 0.4, "mean_absolute_difference_in_changes_between_members_as_percent_of_their_mean_size": 20.3}}}]}